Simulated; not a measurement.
{"formula": "Ca6In2O", "space_group": "Fm-3m", "property": "Bader charges", "method": {"name": "r²SCAN, with Bader's analysis of the density", "program": "our DFT code", "known_error": "In our tests on over 100 crystals, our DFT code's and VASP's mean charges of an element differed by 0.01 e in the median, and by about 0.3 e at most, in perchlorates, where our DFT code's match a calculation with all the electrons."}, "notes": ["A Bader charge is not an oxidation state: in a salt it's usually smaller, and in an alloy it also counts how the atoms share the space.", "Our own script averages the atoms' charges, and gives any maximum of the density on a bond between two like atoms of a non-metal or metalloid to those atoms.", "Electrons between the atoms, as in an electride, count as an atom's unless the density has a maximum there.", "The remaining notes are on the crystal's structure and ground state.", "r²SCAN can give a metal moments that are too large, or that the real one lacks, and can choose the wrong order."], "structure": {"cell": {"a": 9.946}, "sites": [["Ca", "24e", 0.2406, 0, 0], ["In", "8c", 0.25, 0.25, 0.25], ["O", "4a", 0, 0, 0]], "relaxed_in": "r²SCAN", "starting_structure": "a calculated one from the Alexandria database"}, "values": {"mean_charges_e": {"Ca": 1.25, "In": -2.67, "O": -1.58}, "mean_basin_volumes_Å3": {"Ca": 16.9, "In": 59.6, "O": 16.2}, "electrons_outside_the_atoms_per_formula_unit": 0.55}, "ground_state": {"method": "r²SCAN", "program": "our DFT code", "energy_above_hull_meV_per_atom": 46, "magnetic_order": "ferromagnetic"}, "notes_on_the_results": {"notes": ["The density has maxima away from the nuclei, whose 0.55 electrons per formula unit belong to no atom.", "The basins leave out 4% of the cell, where the density is under 0.001 electrons per bohr³ or belongs to no atom."]}, "run_times": {"this_property": ["Our DFT code, r²SCAN single point with Bader charges (9 atoms, 7×7×7 k-mesh, spin-polarised): 2.7 min on 4 vCPUs (AMD EPYC)."]}}